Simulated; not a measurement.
{"material": "amorphous La₂Sn₂O₇ on 4H-SiC", "family": "amorphous insulators on GaN and silicon carbide", "design": {"channel": "4H-SiC", "host": "La", "guest": "Sn", "share": 0.5, "nitrogen": 0}, "what": "one periodic stack of amorphous La₂Sn₂O₇ and 4H-SiC(0001), with two interfaces", "formula": "La16Sn16C120H24O68Si120", "method": "Quenched from the melt with the learned potential PET-MAD, and partly relaxed in r²SCAN with the channel's inner planes held. The barriers use this stack's line-up, HSE06 edges for the channel, and dielectric-dependent PBE0 edges for the vibrating glass. The channel is two mirrored halves, whose backs are capped with hydrogen and face each other across a gap.", "check_against_measurements": {"summary": "Barriers for holes were compared with 18 photoemission values from three groups, mostly of simple oxides on GaN. A change of insulator within one group's values was 0.63 eV off, against 1.03 eV for predicting no change, but among the metal oxides alone it was hardly better than predicting no change. Barriers for electrons failed the same check (1.6 eV off, no better than no change), and oxynitrides, the interface's own dipole and the other properties are unchecked.", "properties": {"barrier for holes": {"bar": "missed, with an error in a change of 0.63 eV, where 0.5 was allowed and predicting no change gives 1.03", "least_change_taken_as_resolved": "0.65 eV"}}, "failed": {"barrier for electrons": "an error in a change of 1.63 eV, against a bar of 0.50 and 1.60 for predicting no change"}}, "known_limit": "Against 12 measured cases on GaN and SiC, ten of this method's conduction edges were within about 0.8 eV, as often high as low. MgO's was about 3 eV too low, and that of an oxide of Al and Ti 1.5 eV too high. So a change in the barrier for electrons between insulators was no better than predicting none.", "caveats": ["By our own rule, a cell is partly crystallised if its cations' strongest Bragg peak is over half a perfect crystal's. Glassy ones have 0.15 to 0.4 of it, and some lie between.", "The hybrid's gaps of these glasses can miss those of real films by about 2 eV either way. Silica's is 9.9 eV against a measured 8.9 (Afanas'ev and Stesmans, 2000), and MgO's barriers on GaN are 2.3 eV for holes and 0.1 for electrons, against a measured 1.2 and 2.8 (Supardan and colleagues, 2019)."], "quench_ps": 14.1, "partly_crystallised": false, "strongest_bragg_peak_of_the_cations": 0.445, "barriers_ev": {"electrons": null, "holes": null}, "r2scan_gap_at_one_k_point_ev": 0.059, "largest_force_left_ev_angstrom": 0.382, "structure_from_learned_potential": {"lattice_angstrom": [[9.228, 5.328, 0.0], [-9.228, 5.328, 0.0], [0.0, 0.0, 44.292]], "sites_fractional": [["Si", 0.0027, 0.5028, 0.6213], ["Si", 0.1666, 0.8381, 0.6208], ["Si", 0.0003, 0.0046, 0.6164], ["Si", 0.1611, 0.331, 0.6188], ["Si", 0.3359, 0.6651, 0.6204], ["Si", 0.3339, 0.1717, 0.6202], ["Si", 0.5091, 0.5045, 0.6197], ["Si", 0.6697, 0.8342, 0.6184], ["Si", 0.4989, 0.998, 0.6202], ["Si", 0.669, 0.3364, 0.6204], ["Si", 0.8377, 0.67, 0.6196], ["Si", 0.8293, 0.163, 0.6185], ["C", 0.1689, 0.6695, 0.6059], ["C", 0.3346, 0.0029, 0.6058], ["C", 0.1693, 0.1701, 0.6035], ["C", 0.3355, 0.4986, 0.6055], ["C", 0.5006, 0.8334, 0.6049], ["C", 0.5031, 0.3354, 0.605], ["C", 0.6714, 0.6693, 0.6042], ["C", 0.8319, 0.0008, 0.6028], ["C", 0.6637, 0.1671, 0.6052], ["C", 0.8352, 0.5014, 0.6055], ["C", 0.0012, 0.8351, 0.6043], ["C", 0.9963, 0.3337, 0.6047], ["Si", 0.1669, 0.6671, 0.5631], ["Si", 0.3335, 0.0004, 0.5629], ["Si", 0.1677, 0.1677, 0.5618], ["Si", 0.3338, 0.4997, 0.5627], ["Si", 0.4997, 0.8333, 0.5625], ["Si", 0.5005, 0.3335, 0.5625], ["Si", 0.6676, 0.667, 0.5621], ["Si", 0.8328, 0.0001, 0.5614], ["Si", 0.6657, 0.1668, 0.5625], ["Si", 0.8337, 0.5, 0.5627], ["Si", 0.0001, 0.833, 0.5621], ["Si", 0.9992, 0.3336, 0.5624], ["C", 0.1667, 0.5, 0.5478], ["C", 0.3333, 0.8333, 0.5478], ["C", 0.1667, 1.0, 0.5478], ["C", 0.3333, 0.3333, 0.5478], ["C", 0.5, 0.6667, 0.5478], ["C", 0.5, 0.1667, 0.5478], ["C", 0.6667, 0.5, 0.5478], ["C", 0.8333, 0.8333, 0.5478], ["C", 0.6667, 1.0, 0.5478], ["C", 0.8333, 0.3333, 0.5478], ["C", 0.0, 0.6667, 0.5478], ["C", 0.0, 0.1667, 0.5478], ["Si", 0.1667, 0.5, 0.505], ["Si", 0.3333, 0.8333, 0.505], ["Si", 0.1667, 1.0, 0.505], ["Si", 0.3333, 0.3333, 0.505], ["Si", 0.5, 0.6667, 0.505], ["Si", 0.5, 0.1667, 0.505], ["Si", 0.6667, 0.5, 0.505], ["Si", 0.8333, 0.8333, 0.505], ["Si", 0.6667, 1.0, 0.505], ["Si", 0.8333, 0.3333, 0.505], ["Si", 0.0, 0.6667, 0.505], ["Si", 0.0, 0.1667, 0.505], ["C", 0.1667, 0.6667, 0.4908], ["C", 0.3333, 0.0, 0.4908], ["C", 0.1667, 0.1667, 0.4908], ["C", 0.3333, 0.5, 0.4908], ["C", 0.5, 0.8333, 0.4908], ["C", 0.5, 0.3333, 0.4908], ["C", 0.6667, 0.6667, 0.4908], ["C", 0.8333, 0.0, 0.4908], ["C", 0.6667, 0.1667, 0.4908], ["C", 0.8333, 0.5, 0.4908], ["C", 0.0, 0.8333, 0.4908], ["C", 0.0, 0.3333, 0.4908], ["Si", 0.1667, 0.6667, 0.4482], ["Si", 0.3333, 0.0, 0.4482], ["Si", 0.1667, 0.1667, 0.4482], ["Si", 0.3333, 0.5, 0.4482], ["Si", 0.5, 0.8333, 0.4482], ["Si", 0.5, 0.3333, 0.4482], ["Si", 0.6667, 0.6667, 0.4482], ["Si", 0.8333, 0.0, 0.4482], ["Si", 0.6667, 0.1667, 0.4482], ["Si", 0.8333, 0.5, 0.4482], ["Si", 0.0, 0.8333, 0.4482], ["Si", 0.0, 0.3333, 0.4482], ["C", 1.0, 0.5, 0.4341], ["C", 0.1667, 0.8333, 0.4341], ["C", 0.0, 0.0, 0.4341], ["C", 0.1667, 0.3333, 0.4341], ["C", 0.3333, 0.6667, 0.4341], ["C", 0.3333, 0.1667, 0.4341], ["C", 0.5, 0.5, 0.4341], ["C", 0.6667, 0.8333, 0.4341], ["C", 0.5, 1.0, 0.4341], ["C", 0.6667, 0.3333, 0.4341], ["C", 0.8333, 0.6667, 0.4341], ["C", 0.8333, 0.1667, 0.4341], ["Si", 1.0, 0.5, 0.3913], ["Si", 0.1667, 0.8333, 0.3913], ["Si", 0.0, 0.0, 0.3913], ["Si", 0.1667, 0.3333, 0.3913], ["Si", 0.3333, 0.6667, 0.3913], ["Si", 0.3333, 0.1667, 0.3913], ["Si", 0.5, 0.5, 0.3913], ["Si", 0.6667, 0.8333, 0.3913], ["Si", 0.5, 1.0, 0.3913], ["Si", 0.6667, 0.3333, 0.3913], ["Si", 0.8333, 0.6667, 0.3913], ["Si", 0.8333, 0.1667, 0.3913], ["C", 0.1667, 0.6667, 0.3771], ["C", 0.3333, 0.0, 0.3771], ["C", 0.1667, 0.1667, 0.3771], ["C", 0.3333, 0.5, 0.3771], ["C", 0.5, 0.8333, 0.3771], ["C", 0.5, 0.3333, 0.3771], ["C", 0.6667, 0.6667, 0.3771], ["C", 0.8333, 0.0, 0.3771], ["C", 0.6667, 0.1667, 0.3771], ["C", 0.8333, 0.5, 0.3771], ["C", 0.0, 0.8333, 0.3771], ["C", 0.0, 0.3333, 0.3771], ["H", 0.1667, 0.6667, 0.3529], ["H", 0.3333, 0.0, 0.3529], ["H", 0.1667, 0.1667, 0.3529], ["H", 0.3333, 0.5, 0.3529], ["H", 0.5, 0.8333, 0.3529], ["H", 0.5, 0.3333, 0.3529], ["H", 0.6667, 0.6667, 0.3529], ["H", 0.8333, 0.0, 0.3529], ["H", 0.6667, 0.1667, 0.3529], ["H", 0.8333, 0.5, 0.3529], ["H", 0.0, 0.8333, 0.3529], ["H", 0.0, 0.3333, 0.3529], ["Si", 0.0012, 0.5025, 0.9992], ["Si", 0.1661, 0.8347, 0.0002], ["Si", 0.0011, 0.9981, 0.9997], ["Si", 0.1641, 0.3345, 0.9989], ["Si", 0.3368, 0.669, 0.0012], ["Si", 0.3321, 0.1695, 0.0016], ["Si", 0.5001, 0.5001, 0.0007], ["Si", 0.6656, 0.8314, 0.9994], ["Si", 0.5014, 0.0037, 0.9993], ["Si", 0.6691, 0.3348, 0.0017], ["Si", 0.8296, 0.6652, 0.9986], ["Si", 0.8306, 0.1636, 0.9992], ["C", 0.1676, 0.6687, 0.014], ["C", 0.3327, 0.0011, 0.014], ["C", 0.1652, 0.1679, 0.0143], ["C", 0.3328, 0.4996, 0.0144], ["C", 0.5024, 0.8374, 0.0142], ["C", 0.4999, 0.3338, 0.015], ["C", 0.6658, 0.6663, 0.0145], ["C", 0.8336, 0.998, 0.0135], ["C", 0.6665, 0.1664, 0.0149], ["C", 0.8356, 0.5028, 0.014], ["C", 0.9987, 0.8307, 0.014], ["C", 0.9977, 0.3339, 0.0135], ["Si", 0.1665, 0.6669, 0.0567], ["Si", 0.3333, 1.0, 0.0568], ["Si", 0.1661, 0.1671, 0.0567], ["Si", 0.3331, 0.4996, 0.0567], ["Si", 0.501, 0.8346, 0.0566], ["Si", 0.4998, 0.3334, 0.0572], ["Si", 0.6668, 0.6669, 0.0567], ["Si", 0.8333, 0.9995, 0.0563], ["Si", 0.6667, 0.1663, 0.0569], ["Si", 0.8342, 0.5008, 0.0566], ["Si", 0.9994, 0.8325, 0.0565], ["Si", 0.9994, 0.3334, 0.0562], ["C", 0.1667, 0.5, 0.0709], ["C", 0.3333, 0.8333, 0.0709], ["C", 0.1667, 1.0, 0.0709], ["C", 0.3333, 0.3333, 0.0709], ["C", 0.5, 0.6667, 0.0709], ["C", 0.5, 0.1667, 0.0709], ["C", 0.6667, 0.5, 0.0709], ["C", 0.8333, 0.8333, 0.0709], ["C", 0.6667, 1.0, 0.0709], ["C", 0.8333, 0.3333, 0.0709], ["C", 0.0, 0.6667, 0.0709], ["C", 0.0, 0.1667, 0.0709], ["Si", 0.1667, 0.5, 0.1137], ["Si", 0.3333, 0.8333, 0.1137], ["Si", 0.1667, 1.0, 0.1137], ["Si", 0.3333, 0.3333, 0.1137], ["Si", 0.5, 0.6667, 0.1137], ["Si", 0.5, 0.1667, 0.1137], ["Si", 0.6667, 0.5, 0.1137], ["Si", 0.8333, 0.8333, 0.1137], ["Si", 0.6667, 1.0, 0.1137], ["Si", 0.8333, 0.3333, 0.1137], ["Si", 0.0, 0.6667, 0.1137], ["Si", 0.0, 0.1667, 0.1137], ["C", 0.1667, 0.6667, 0.1279], ["C", 0.3333, 0.0, 0.1279], ["C", 0.1667, 0.1667, 0.1279], ["C", 0.3333, 0.5, 0.1279], ["C", 0.5, 0.8333, 0.1279], ["C", 0.5, 0.3333, 0.1279], ["C", 0.6667, 0.6667, 0.1279], ["C", 0.8333, 0.0, 0.1279], ["C", 0.6667, 0.1667, 0.1279], ["C", 0.8333, 0.5, 0.1279], ["C", 0.0, 0.8333, 0.1279], ["C", 0.0, 0.3333, 0.1279], ["Si", 0.1667, 0.6667, 0.1706], ["Si", 0.3333, 0.0, 0.1706], ["Si", 0.1667, 0.1667, 0.1706], ["Si", 0.3333, 0.5, 0.1706], ["Si", 0.5, 0.8333, 0.1706], ["Si", 0.5, 0.3333, 0.1706], ["Si", 0.6667, 0.6667, 0.1706], ["Si", 0.8333, 0.0, 0.1706], ["Si", 0.6667, 0.1667, 0.1706], ["Si", 0.8333, 0.5, 0.1706], ["Si", 0.0, 0.8333, 0.1706], ["Si", 0.0, 0.3333, 0.1706], ["C", 1.0, 0.5, 0.1846], ["C", 0.1667, 0.8333, 0.1846], ["C", 0.0, 0.0, 0.1846], ["C", 0.1667, 0.3333, 0.1846], ["C", 0.3333, 0.6667, 0.1846], ["C", 0.3333, 0.1667, 0.1846], ["C", 0.5, 0.5, 0.1846], ["C", 0.6667, 0.8333, 0.1846], ["C", 0.5, 1.0, 0.1846], ["C", 0.6667, 0.3333, 0.1846], ["C", 0.8333, 0.6667, 0.1846], ["C", 0.8333, 0.1667, 0.1846], ["Si", 1.0, 0.5, 0.2274], ["Si", 0.1667, 0.8333, 0.2274], ["Si", 0.0, 0.0, 0.2274], ["Si", 0.1667, 0.3333, 0.2274], ["Si", 0.3333, 0.6667, 0.2274], ["Si", 0.3333, 0.1667, 0.2274], ["Si", 0.5, 0.5, 0.2274], ["Si", 0.6667, 0.8333, 0.2274], ["Si", 0.5, 1.0, 0.2274], ["Si", 0.6667, 0.3333, 0.2274], ["Si", 0.8333, 0.6667, 0.2274], ["Si", 0.8333, 0.1667, 0.2274], ["C", 0.1667, 0.6667, 0.2416], ["C", 0.3333, 0.0, 0.2416], ["C", 0.1667, 0.1667, 0.2416], ["C", 0.3333, 0.5, 0.2416], ["C", 0.5, 0.8333, 0.2416], ["C", 0.5, 0.3333, 0.2416], ["C", 0.6667, 0.6667, 0.2416], ["C", 0.8333, 0.0, 0.2416], ["C", 0.6667, 0.1667, 0.2416], ["C", 0.8333, 0.5, 0.2416], ["C", 0.0, 0.8333, 0.2416], ["C", 0.0, 0.3333, 0.2416], ["H", 0.1667, 0.6667, 0.2658], ["H", 0.3333, 0.0, 0.2658], ["H", 0.1667, 0.1667, 0.2658], ["H", 0.3333, 0.5, 0.2658], ["H", 0.5, 0.8333, 0.2658], ["H", 0.5, 0.3333, 0.2658], ["H", 0.6667, 0.6667, 0.2658], ["H", 0.8333, 0.0, 0.2658], ["H", 0.6667, 0.1667, 0.2658], ["H", 0.8333, 0.5, 0.2658], ["H", 0.0, 0.8333, 0.2658], ["H", 0.0, 0.3333, 0.2658], ["O", 0.1764, 0.5007, 0.7108], ["O", 0.9467, 0.7218, 0.819], ["La", 0.9272, 0.7251, 0.7567], ["O", 0.7679, 0.8192, 0.9085], ["Sn", 0.6572, 0.6526, 0.9359], ["O", 0.6886, 0.9878, 0.8102], ["O", 0.8172, 0.6617, 0.9619], ["O", 0.9719, 0.0404, 0.8456], ["O", 0.0432, 0.5952, 0.7638], ["O", 0.6739, 0.3428, 0.6582], ["O", 0.1612, 0.6812, 0.8573], ["O", 0.7255, 0.7375, 0.7799], ["O", 0.3067, 0.1752, 0.84], ["O", 0.2941, 0.9403, 0.8061], ["La", 0.3261, 0.4195, 0.6877], ["O", 0.6618, 0.1227, 0.7107], ["O", 0.4552, 0.7371, 0.7795], ["O", 0.973, 0.2847, 0.7531], ["La", 0.0044, 0.942, 0.6948], ["O", 0.8485, 0.6734, 0.6567], ["La", 0.7387, 0.0202, 0.7551], ["O", 0.9856, 0.0195, 0.7661], ["O", 0.0715, 0.889, 0.8953], ["Sn", 0.7247, 0.5225, 0.6872], ["O", 0.6753, 0.8322, 0.6548], ["O", 0.3439, 0.6775, 0.9648], ["La", 0.2049, 0.7021, 0.6909], ["O", 0.7825, 0.6944, 0.7159], ["O", 0.5045, 0.4442, 0.8132], ["O", 0.8226, 0.0822, 0.8897], ["Sn", 0.9389, 0.9761, 0.8875], ["La", 0.5522, 0.6306, 0.7426], ["O", 0.3281, 0.8061, 0.9077], ["O", 0.1609, 0.337, 0.9626], ["O", 0.9609, 0.4186, 0.8124], ["O", 0.5817, 0.176, 0.8486], ["La", 0.9464, 0.2862, 0.9234], ["O", 0.5455, 0.8149, 0.7163], ["O", 0.0114, 0.9888, 0.9636], ["O", 0.3423, 0.5816, 0.8305], ["La", 0.853, 0.1769, 0.836], ["Sn", 0.7162, 0.6146, 0.816], ["O", 0.5337, 0.512, 0.656], ["Sn", 0.6747, 0.3313, 0.8793], ["Sn", 0.1526, 0.2222, 0.7554], ["O", 0.3502, 0.0934, 0.9109], ["La", 0.0995, 0.0001, 0.8102], ["O", 0.9981, 0.0194, 0.6518], ["O", 0.5748, 0.3914, 0.9109], ["O", 0.0072, 0.5066, 0.6579], ["O", 0.8409, 0.4569, 0.7181], ["Sn", 0.1587, 0.0051, 0.9338], ["O", 0.1674, 0.517, 0.9114], ["La", 0.209, 0.5372, 0.7807], ["O", 0.5016, 0.9927, 0.6577], ["O", 0.4794, 0.6321, 0.9108], ["O", 0.8197, 0.1511, 0.9631], ["Sn", 0.3287, 0.9661, 0.7585], ["O", 0.1409, 0.3244, 0.6549], ["O", 0.3392, 0.1842, 0.6567], ["O", 0.5002, 0.0154, 0.9623], ["O", 0.0958, 0.1435, 0.9131], ["O", 0.1612, 0.1909, 0.7117], ["O", 0.2931, 0.1447, 0.7699], ["O", 0.1497, 0.8651, 0.7308], ["O", 0.7015, 0.2088, 0.7768], ["La", 0.4856, 0.1698, 0.6935], ["O", 0.4704, 0.833, 0.8604], ["O", 0.3398, 0.6563, 0.6568], ["O", 0.6632, 0.7266, 0.8433], ["O", 0.2531, 0.4029, 0.8734], ["O", 0.6581, 0.1822, 0.9112], ["Sn", 0.5415, 0.7858, 0.8208], ["O", 0.8884, 0.3894, 0.8753], ["Sn", 0.6606, 0.9653, 0.6836], ["Sn", 0.1928, 0.6755, 0.9394], ["O", 0.1692, 0.8372, 0.9616], ["O", 0.5402, 0.4044, 0.7108], ["O", 0.3337, 0.1739, 0.9639], ["O", 0.1631, 0.8475, 0.6572], ["Sn", 0.9627, 0.5599, 0.8419], ["O", 0.1484, 0.2822, 0.8034], ["O", 0.6728, 0.3393, 0.9654], ["O", 0.5015, 0.4972, 0.9637], ["O", 0.0147, 0.5166, 0.9619], ["Sn", 0.8617, 0.3982, 0.763], ["O", 0.8096, 0.1465, 0.6548], ["O", 0.751, 0.5052, 0.8509], ["O", 0.6539, 0.8157, 0.9627], ["La", 0.321, 0.3766, 0.9224], ["Sn", 0.3089, 0.6265, 0.8757], ["La", 0.323, 0.9564, 0.8625], ["O", 0.3196, 0.4305, 0.7531], ["La", 0.9508, 0.3055, 0.6939], ["O", 0.8461, 0.0255, 0.7081], ["Sn", 0.5193, 0.1973, 0.9392], ["La", 0.5188, 0.2372, 0.8003], ["O", 0.741, 0.4848, 0.7827], ["Sn", 0.3122, 0.3662, 0.8334], ["La", 0.599, 0.9172, 0.917]]}, "structure_after_r2scan": {"lattice_angstrom": [[9.228, 5.328, 0.0], [-9.228, 5.328, 0.0], [0.0, 0.0, 44.292]], "sites_fractional": [["Si", 0.0001, 0.5031, 0.6227], ["Si", 0.1649, 0.8369, 0.6211], ["Si", 1.0, 0.0053, 0.6176], ["Si", 0.1667, 0.3347, 0.6198], ["Si", 0.3361, 0.6655, 0.6196], ["Si", 0.336, 0.169, 0.6208], ["Si", 0.5057, 0.5023, 0.6174], ["Si", 0.6689, 0.8328, 0.6178], ["Si", 0.4992, 0.9966, 0.6212], ["Si", 0.6691, 0.336, 0.62], ["Si", 0.8342, 0.6688, 0.6196], ["Si", 0.8284, 0.162, 0.6209], ["C", 0.1653, 0.6665, 0.6062], ["C", 0.3325, 0.9985, 0.6058], ["C", 0.169, 0.1686, 0.6044], ["C", 0.3327, 0.498, 0.6041], ["C", 0.4991, 0.832, 0.6045], ["C", 0.5006, 0.3304, 0.6041], ["C", 0.6692, 0.6672, 0.6031], ["C", 0.8308, 0.0002, 0.6033], ["C", 0.6627, 0.1646, 0.6056], ["C", 0.8338, 0.5003, 0.6053], ["C", 0.9986, 0.8341, 0.6046], ["C", 0.9953, 0.332, 0.6064], ["Si", 0.1666, 0.667, 0.5631], ["Si", 0.3339, 0.0003, 0.5629], ["Si", 0.1684, 0.1681, 0.5622], ["Si", 0.3336, 0.5001, 0.5621], ["Si", 0.5002, 0.8339, 0.5623], ["Si", 0.5005, 0.3329, 0.5621], ["Si", 0.6682, 0.6676, 0.5615], ["Si", 0.8334, 0.0009, 0.5617], ["Si", 0.6663, 0.1667, 0.5628], ["Si", 0.8342, 0.5005, 0.5626], ["Si", 0.0003, 0.8337, 0.5623], ["Si", 0.9993, 0.3337, 0.5631], ["C", 0.1667, 0.5, 0.5478], ["C", 0.3333, 0.8333, 0.5478], ["C", 0.1667, 1.0, 0.5478], ["C", 0.3333, 0.3333, 0.5478], ["C", 0.5, 0.6667, 0.5478], ["C", 0.5, 0.1667, 0.5478], ["C", 0.6667, 0.5, 0.5478], ["C", 0.8333, 0.8333, 0.5478], ["C", 0.6667, 1.0, 0.5478], ["C", 0.8333, 0.3333, 0.5478], ["C", 0.0, 0.6667, 0.5478], ["C", 0.0, 0.1667, 0.5478], ["Si", 0.1667, 0.5, 0.505], ["Si", 0.3333, 0.8333, 0.505], ["Si", 0.1667, 1.0, 0.505], ["Si", 0.3333, 0.3333, 0.505], ["Si", 0.5, 0.6667, 0.505], ["Si", 0.5, 0.1667, 0.505], ["Si", 0.6667, 0.5, 0.505], ["Si", 0.8333, 0.8333, 0.505], ["Si", 0.6667, 1.0, 0.505], ["Si", 0.8333, 0.3333, 0.505], ["Si", 0.0, 0.6667, 0.505], ["Si", 0.0, 0.1667, 0.505], ["C", 0.1667, 0.6667, 0.4908], ["C", 0.3333, 0.0, 0.4908], ["C", 0.1667, 0.1667, 0.4908], ["C", 0.3333, 0.5, 0.4908], ["C", 0.5, 0.8333, 0.4908], ["C", 0.5, 0.3333, 0.4908], ["C", 0.6667, 0.6667, 0.4908], ["C", 0.8333, 0.0, 0.4908], ["C", 0.6667, 0.1667, 0.4908], ["C", 0.8333, 0.5, 0.4908], ["C", 0.0, 0.8333, 0.4908], ["C", 0.0, 0.3333, 0.4908], ["Si", 0.1667, 0.6667, 0.4482], ["Si", 0.3333, 0.0, 0.4482], ["Si", 0.1667, 0.1667, 0.4482], ["Si", 0.3333, 0.5, 0.4482], ["Si", 0.5, 0.8333, 0.4482], ["Si", 0.5, 0.3333, 0.4482], ["Si", 0.6667, 0.6667, 0.4482], ["Si", 0.8333, 0.0, 0.4482], ["Si", 0.6667, 0.1667, 0.4482], ["Si", 0.8333, 0.5, 0.4482], ["Si", 0.0, 0.8333, 0.4482], ["Si", 0.0, 0.3333, 0.4482], ["C", 1.0, 0.5, 0.4341], ["C", 0.1667, 0.8333, 0.4341], ["C", 0.0, 0.0, 0.4341], ["C", 0.1667, 0.3333, 0.4341], ["C", 0.3333, 0.6667, 0.4341], ["C", 0.3333, 0.1667, 0.4341], ["C", 0.5, 0.5, 0.4341], ["C", 0.6667, 0.8333, 0.4341], ["C", 0.5, 1.0, 0.4341], ["C", 0.6667, 0.3333, 0.4341], ["C", 0.8333, 0.6667, 0.4341], ["C", 0.8333, 0.1667, 0.4341], ["Si", 1.0, 0.5, 0.3913], ["Si", 0.1667, 0.8333, 0.3913], ["Si", 0.0, 0.0, 0.3913], ["Si", 0.1667, 0.3333, 0.3913], ["Si", 0.3333, 0.6667, 0.3913], ["Si", 0.3333, 0.1667, 0.3913], ["Si", 0.5, 0.5, 0.3913], ["Si", 0.6667, 0.8333, 0.3913], ["Si", 0.5, 1.0, 0.3913], ["Si", 0.6667, 0.3333, 0.3913], ["Si", 0.8333, 0.6667, 0.3913], ["Si", 0.8333, 0.1667, 0.3913], ["C", 0.1667, 0.6667, 0.3771], ["C", 0.3333, 0.0, 0.3771], ["C", 0.1667, 0.1667, 0.3771], ["C", 0.3333, 0.5, 0.3771], ["C", 0.5, 0.8333, 0.3771], ["C", 0.5, 0.3333, 0.3771], ["C", 0.6667, 0.6667, 0.3771], ["C", 0.8333, 0.0, 0.3771], ["C", 0.6667, 0.1667, 0.3771], ["C", 0.8333, 0.5, 0.3771], ["C", 0.0, 0.8333, 0.3771], ["C", 0.0, 0.3333, 0.3771], ["H", 0.1667, 0.6667, 0.3529], ["H", 0.3333, 0.0, 0.3529], ["H", 0.1667, 0.1667, 0.3529], ["H", 0.3333, 0.5, 0.3529], ["H", 0.5, 0.8333, 0.3529], ["H", 0.5, 0.3333, 0.3529], ["H", 0.6667, 0.6667, 0.3529], ["H", 0.8333, 0.0, 0.3529], ["H", 0.6667, 0.1667, 0.3529], ["H", 0.8333, 0.5, 0.3529], ["H", 0.0, 0.8333, 0.3529], ["H", 0.0, 0.3333, 0.3529], ["Si", 0.0012, 0.5023, 0.9992], ["Si", 0.1657, 0.8344, 1.0], ["Si", 0.0007, 0.9977, 0.9994], ["Si", 0.1636, 0.334, 0.9989], ["Si", 0.3371, 0.6686, 0.001], ["Si", 0.3316, 0.1689, 0.0021], ["Si", 0.5, 0.5, 0.0004], ["Si", 0.6663, 0.8291, 0.9994], ["Si", 0.5005, 0.0012, 0.0004], ["Si", 0.6685, 0.3348, 0.0018], ["Si", 0.83, 0.6645, 0.9984], ["Si", 0.8287, 0.1615, 0.9995], ["C", 0.1679, 0.6685, 0.0137], ["C", 0.3321, 0.0003, 0.014], ["C", 0.1647, 0.1673, 0.0141], ["C", 0.3326, 0.4993, 0.014], ["C", 0.5027, 0.8358, 0.0142], ["C", 0.4996, 0.3336, 0.0148], ["C", 0.6661, 0.6648, 0.0144], ["C", 0.8334, 0.9971, 0.0134], ["C", 0.6657, 0.1661, 0.0148], ["C", 0.8355, 0.502, 0.0138], ["C", 0.9986, 0.8305, 0.0136], ["C", 0.9968, 0.3328, 0.0132], ["Si", 0.1664, 0.667, 0.0567], ["Si", 0.3329, 0.9997, 0.0569], ["Si", 0.1659, 0.1669, 0.0567], ["Si", 0.3331, 0.4996, 0.0566], ["Si", 0.5011, 0.8341, 0.0568], ["Si", 0.4998, 0.3335, 0.0572], ["Si", 0.6668, 0.6664, 0.0567], ["Si", 0.8334, 0.9992, 0.0563], ["Si", 0.6666, 0.1663, 0.057], ["Si", 0.8341, 0.5007, 0.0566], ["Si", 0.9993, 0.8323, 0.0564], ["Si", 0.9991, 0.3332, 0.0562], ["C", 0.1667, 0.5, 0.0709], ["C", 0.3333, 0.8333, 0.0709], ["C", 0.1667, 1.0, 0.0709], ["C", 0.3333, 0.3333, 0.0709], ["C", 0.5, 0.6667, 0.0709], ["C", 0.5, 0.1667, 0.0709], ["C", 0.6667, 0.5, 0.0709], ["C", 0.8333, 0.8333, 0.0709], ["C", 0.6667, 1.0, 0.0709], ["C", 0.8333, 0.3333, 0.0709], ["C", 0.0, 0.6667, 0.0709], ["C", 0.0, 0.1667, 0.0709], ["Si", 0.1667, 0.5, 0.1137], ["Si", 0.3333, 0.8333, 0.1137], ["Si", 0.1667, 1.0, 0.1137], ["Si", 0.3333, 0.3333, 0.1137], ["Si", 0.5, 0.6667, 0.1137], ["Si", 0.5, 0.1667, 0.1137], ["Si", 0.6667, 0.5, 0.1137], ["Si", 0.8333, 0.8333, 0.1137], ["Si", 0.6667, 1.0, 0.1137], ["Si", 0.8333, 0.3333, 0.1137], ["Si", 0.0, 0.6667, 0.1137], ["Si", 0.0, 0.1667, 0.1137], ["C", 0.1667, 0.6667, 0.1279], ["C", 0.3333, 0.0, 0.1279], ["C", 0.1667, 0.1667, 0.1279], ["C", 0.3333, 0.5, 0.1279], ["C", 0.5, 0.8333, 0.1279], ["C", 0.5, 0.3333, 0.1279], ["C", 0.6667, 0.6667, 0.1279], ["C", 0.8333, 0.0, 0.1279], ["C", 0.6667, 0.1667, 0.1279], ["C", 0.8333, 0.5, 0.1279], ["C", 0.0, 0.8333, 0.1279], ["C", 0.0, 0.3333, 0.1279], ["Si", 0.1667, 0.6667, 0.1706], ["Si", 0.3333, 0.0, 0.1706], ["Si", 0.1667, 0.1667, 0.1706], ["Si", 0.3333, 0.5, 0.1706], ["Si", 0.5, 0.8333, 0.1706], ["Si", 0.5, 0.3333, 0.1706], ["Si", 0.6667, 0.6667, 0.1706], ["Si", 0.8333, 0.0, 0.1706], ["Si", 0.6667, 0.1667, 0.1706], ["Si", 0.8333, 0.5, 0.1706], ["Si", 0.0, 0.8333, 0.1706], ["Si", 0.0, 0.3333, 0.1706], ["C", 1.0, 0.5, 0.1846], ["C", 0.1667, 0.8333, 0.1846], ["C", 0.0, 0.0, 0.1846], ["C", 0.1667, 0.3333, 0.1846], ["C", 0.3333, 0.6667, 0.1846], ["C", 0.3333, 0.1667, 0.1846], ["C", 0.5, 0.5, 0.1846], ["C", 0.6667, 0.8333, 0.1846], ["C", 0.5, 1.0, 0.1846], ["C", 0.6667, 0.3333, 0.1846], ["C", 0.8333, 0.6667, 0.1846], ["C", 0.8333, 0.1667, 0.1846], ["Si", 1.0, 0.5, 0.2274], ["Si", 0.1667, 0.8333, 0.2274], ["Si", 0.0, 0.0, 0.2274], ["Si", 0.1667, 0.3333, 0.2274], ["Si", 0.3333, 0.6667, 0.2274], ["Si", 0.3333, 0.1667, 0.2274], ["Si", 0.5, 0.5, 0.2274], ["Si", 0.6667, 0.8333, 0.2274], ["Si", 0.5, 1.0, 0.2274], ["Si", 0.6667, 0.3333, 0.2274], ["Si", 0.8333, 0.6667, 0.2274], ["Si", 0.8333, 0.1667, 0.2274], ["C", 0.1667, 0.6667, 0.2416], ["C", 0.3333, 0.0, 0.2416], ["C", 0.1667, 0.1667, 0.2416], ["C", 0.3333, 0.5, 0.2416], ["C", 0.5, 0.8333, 0.2416], ["C", 0.5, 0.3333, 0.2416], ["C", 0.6667, 0.6667, 0.2416], ["C", 0.8333, 0.0, 0.2416], ["C", 0.6667, 0.1667, 0.2416], ["C", 0.8333, 0.5, 0.2416], ["C", 0.0, 0.8333, 0.2416], ["C", 0.0, 0.3333, 0.2416], ["H", 0.1667, 0.6667, 0.2658], ["H", 0.3333, 0.0, 0.2658], ["H", 0.1667, 0.1667, 0.2658], ["H", 0.3333, 0.5, 0.2658], ["H", 0.5, 0.8333, 0.2658], ["H", 0.5, 0.3333, 0.2658], ["H", 0.6667, 0.6667, 0.2658], ["H", 0.8333, 0.0, 0.2658], ["H", 0.6667, 0.1667, 0.2658], ["H", 0.8333, 0.5, 0.2658], ["H", 0.0, 0.8333, 0.2658], ["H", 0.0, 0.3333, 0.2658], ["O", 0.1886, 0.5087, 0.7144], ["O", 0.9679, 0.7278, 0.8221], ["La", 0.9986, 0.7625, 0.7622], ["O", 0.7697, 0.8121, 0.9075], ["Sn", 0.6623, 0.6413, 0.9343], ["O", 0.6892, 0.9877, 0.8113], ["O", 0.8208, 0.6598, 0.9616], ["O", 0.9682, 0.0509, 0.8474], ["O", 0.062, 0.5898, 0.761], ["O", 0.6771, 0.3402, 0.6571], ["O", 0.1724, 0.682, 0.858], ["O", 0.7878, 0.7762, 0.7798], ["O", 0.3409, 0.2085, 0.8389], ["O", 0.2973, 0.9545, 0.8063], ["La", 0.3664, 0.4659, 0.6887], ["O", 0.5914, 0.0419, 0.7173], ["O", 0.4922, 0.7388, 0.776], ["O", 0.963, 0.2698, 0.7528], ["La", 0.0297, 0.9437, 0.6945], ["O", 0.8404, 0.6702, 0.6563], ["La", 0.7453, 0.0235, 0.7581], ["O", 0.0718, 0.0244, 0.7651], ["O", 0.077, 0.8975, 0.8951], ["Sn", 0.7888, 0.5165, 0.6878], ["O", 0.6724, 0.8248, 0.6537], ["O", 0.346, 0.6796, 0.9644], ["La", 0.22, 0.7115, 0.692], ["O", 0.8769, 0.6928, 0.7169], ["O", 0.5278, 0.4784, 0.8054], ["O", 0.8203, 0.0829, 0.8931], ["Sn", 0.9389, 0.9802, 0.8894], ["La", 0.6139, 0.6253, 0.7437], ["O", 0.3346, 0.8112, 0.9081], ["O", 0.1592, 0.3371, 0.9624], ["O", 0.9599, 0.4095, 0.8129], ["O", 0.5945, 0.1793, 0.8515], ["La", 0.9474, 0.294, 0.9261], ["O", 0.5317, 0.7409, 0.7098], ["O", 0.0109, 0.9904, 0.9629], ["O", 0.3449, 0.5901, 0.8266], ["La", 0.8285, 0.1728, 0.841], ["Sn", 0.7449, 0.634, 0.8146], ["O", 0.5227, 0.5031, 0.6527], ["Sn", 0.6795, 0.3477, 0.881], ["Sn", 0.2337, 0.2212, 0.7531], ["O", 0.357, 0.1049, 0.9105], ["La", 0.1187, 0.0274, 0.8159], ["O", 0.9954, 0.0201, 0.6531], ["O", 0.597, 0.4338, 0.91], ["O", 0.994, 0.5069, 0.6599], ["O", 0.8338, 0.3927, 0.716], ["Sn", 0.1624, 0.0098, 0.9341], ["O", 0.1736, 0.5187, 0.9111], ["La", 0.2368, 0.53, 0.7705], ["O", 0.4993, 0.9853, 0.6584], ["O", 0.4819, 0.6406, 0.9104], ["O", 0.8128, 0.1464, 0.9631], ["Sn", 0.3804, 0.9661, 0.7616], ["O", 0.1635, 0.3402, 0.6561], ["O", 0.3442, 0.17, 0.6572], ["O", 0.4986, 0.0089, 0.9628], ["O", 0.1021, 0.15, 0.9128], ["O", 0.1763, 0.1996, 0.7103], ["O", 0.3942, 0.1726, 0.7585], ["O", 0.22, 0.8929, 0.7283], ["O", 0.7037, 0.2113, 0.7775], ["La", 0.5, 0.1835, 0.6947], ["O", 0.4778, 0.8335, 0.8594], ["O", 0.3384, 0.6571, 0.6559], ["O", 0.6709, 0.7267, 0.8421], ["O", 0.2837, 0.4207, 0.8714], ["O", 0.659, 0.1951, 0.9117], ["Sn", 0.5451, 0.7815, 0.8198], ["O", 0.8931, 0.4059, 0.8781], ["Sn", 0.6431, 0.9325, 0.686], ["Sn", 0.1952, 0.6767, 0.9393], ["O", 0.171, 0.839, 0.9608], ["O", 0.5917, 0.4371, 0.7078], ["O", 0.3333, 0.1717, 0.9639], ["O", 0.1563, 0.8406, 0.6576], ["Sn", 0.9751, 0.557, 0.8423], ["O", 0.2023, 0.2913, 0.7964], ["O", 0.6696, 0.3398, 0.9652], ["O", 0.502, 0.4977, 0.9632], ["O", 0.0158, 0.5173, 0.9615], ["Sn", 0.8742, 0.397, 0.763], ["O", 0.8069, 0.1423, 0.6573], ["O", 0.7461, 0.4839, 0.8442], ["O", 0.6578, 0.8098, 0.9626], ["La", 0.3235, 0.3819, 0.9228], ["Sn", 0.3221, 0.6323, 0.8765], ["La", 0.3399, 0.9584, 0.8638], ["O", 0.3692, 0.4352, 0.7466], ["La", 0.9824, 0.2842, 0.696], ["O", 0.8337, 0.0009, 0.7099], ["Sn", 0.5166, 0.1861, 0.9415], ["La", 0.5534, 0.2676, 0.8033], ["O", 0.7677, 0.5062, 0.7789], ["Sn", 0.3454, 0.3973, 0.8306], ["La", 0.6025, 0.9124, 0.9213]]}, "definitions": "The barrier for holes is the channel's valence edge less the insulator's, and that for electrons is the insulator's conduction edge less the channel's. By our own rule, the glass's valence edge passes over one filled level for every 20 anions, which in oxides usually puts it 0.2 to 0.7 eV under the highest, and with nitrogen can put it further. Its conduction edge passes over up to as many empty levels that are spread over fewer than ten atoms.", "notes_on_the_results": {"why_null": "Most of this design's stacks have no gap, so charge can cross their interfaces and pin the line-up. The mean barriers are left null, as are those of each stack with no gap."}, "run_times": ["r²SCAN and HSE06 on the channel's crystal (8 atoms): 8 s on 16 vCPUs (Intel Xeon).", "melt, quench and vibrations of the glass with PET-MAD, 6 runs (99 atoms): 1,789 to 1,853 s each on 4 vCPUs (AMD EPYC).", "r²SCAN relaxation of the glass in the DFT code, 6 runs (99 atoms): 141 to 544 s each on 16 vCPUs (AMD EPYC).", "levels of the glass in the DFT code, once with HSE06 and twice with dielectric-dependent PBE0, 6 runs (99 atoms): 330 to 465 s each on 16 vCPUs (AMD EPYC).", "melt and quench of the insulator on the channel with PET-MAD, 10 runs (268 atoms): 688 to 6,165 s each on 16 vCPUs (AMD EPYC, Intel Xeon).", "r²SCAN relaxation of the stack in the DFT code, 10 runs (364 atoms): 269 to 639 s each on 16 vCPUs (AMD EPYC, Intel Xeon)."]}